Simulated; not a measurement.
{"formula": "Pb2RuF8", "space_group": "C2/m", "property": "band gap", "method": {"name": "HSE06, without phonons or spin–orbit coupling", "program": "dft", "known_error": "In our one test on a magnet of a 4d or 5d metal HSE06's gap was about 2 eV wider than the measured one, and in 44 magnetic insulators of 3d metals it missed by 0.7 eV on average."}, "notes": ["Whether the gap is direct is judged in the zone of the magnetic cell, which is twice as large as the crystal's primitive cell and folds its bands.", "Excitations within a partly filled d shell can absorb light far below this gap.", "Spin–orbit coupling, which is left out, may change this gap.", "The remaining notes are on the crystal's structure and ground state.", "The magnetic orders were compared without spin–orbit coupling, which is strong on Ru, and can change which is lowest.", "r²SCAN can choose the wrong magnetic order, or give one to a crystal that really has none."], "caution": "The crystal's structure or ground state is in some doubt; see the notes after the results.", "values": {"band_gap_eV": 2.56, "gap_type": "direct", "least_direct_gap_eV": 2.56, "band_gap_with_spin_orbit_eV": null}, "structure": {"cell": {"a": 10.457, "b": 7.613, "c": 4.758, "beta": 109.58}, "sites": [["Pb", "4i", 0.3435, 0, 0.6475], ["Ru", "2a", 0, 0, 0], ["F", "4i", 0.1136, 0, 0.7701], ["F", "4i", 0.418, 0, 0.1903], ["F", "8j", 0.1193, 0.1794, 0.2524]], "relaxed_in": "r²SCAN", "starting_structure": "a calculated one from the Alexandria database"}, "ground_state": {"method": "r²SCAN", "program": "dft", "energy_above_hull_meV_per_atom": 0, "band_gap_eV": 0.86, "band_gap_with_spin_orbit_eV": 0.81, "magnetic_order": "antiferromagnetic", "kind_of_order_is_decided_in_this_method": false}, "notes_on_the_results": {"notes": ["HSE06 with spin–orbit coupling isn't set up here for magnets. The change that the coupling makes in r²SCAN would leave a gap of 2.51 eV, but what it does to this partly filled shell there needn't hold in HSE06.", "The remaining notes are on the crystal's structure and ground state.", "The magnetic order is undecided, since the lowest states are too close to rank with confidence.", "The gap depends on the order: in r²SCAN and on the same k-points, another state, with a net moment of 2.0 μB per formula unit, has a gap that is 0.16 eV narrower."]}, "run_times": {"this_property": ["HSE06 single point with band energies (22 atoms, 36 k-points, bands at 6 k-points, spin-polarised): 43 s on 16 vCPUs (AMD EPYC)."]}}